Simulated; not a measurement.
{"formula": "LaNiGaN", "space_group": "P4/nmm", "property": "optical response and colour of a metal", "method": {"name": "r²SCAN", "program": "dft", "known_error": "In our tests on 21 metals, its reflectance near 633 nm missed the measured one by 4 percentage points in the median, but by 19 to 28 in copper, TiN and AuAl₂, and in an earlier test by 38 in VN."}, "notes": ["The spectrum is that of independent particles, without local fields or spin–orbit coupling. The free electrons' damping isn't calculated, but taken as 0.1 eV. The transitions between bands are smeared by 0.1 eV, and their lifetimes, which would smooth peaks and dips, are left out.", "A reflectance is a flat surface's at normal incidence, and the colour is that of its mirror reflection in daylight. They and ε are means over polarisations. The film is free-standing and has that mean ε, and the sunlight is AM1.5G. The sphere is far smaller than the wavelength, and a value for a range is a mean over photon energy.", "r²SCAN misplaces the f levels of La, so the transitions from or to them are unreliable.", "The lowest plasmon is taken as the first energy at which ε₁ rises through zero with an ε₂ under 2, or under 5 if that zero is sharp. The strongest peak of energy loss can lie far higher. Over 8 eV ε₁ often grazes zero, so the plasmon can be many eV wide, and another zero could have counted. Its energy hasn't been tested against measurement."], "caution": "The crystal's structure or ground state is in some doubt; see the notes after the results.", "structure": {"origin_choice": 2, "cell": {"a": 3.787, "c": 8.998}, "sites": [["La", "2c", 0.25, 0.25, 0.3536], ["Ni", "2a", 0.75, 0.25, 0], ["Ga", "2c", 0.25, 0.25, 0.8434], ["N", "2c", 0.25, 0.25, 0.6237]], "relaxed_in": "r²SCAN", "starting_structure": "a guess, made by putting other elements into a known structure and scaling its cell"}, "values": {"unscreened_plasma_energy_of_free_electrons_eV": 3.83, "least_unscreened_plasma_energy_over_polarisations_eV": 3.19, "polarisation_of_plasmon_and_onset": "across c", "lowest_plasmon_eV": 11.14, "interband_onset_eV": null, "reflectance_percent": {"450 nm": 35, "550 nm": 33, "633 nm": 32, "650 nm": 32}, "permittivity_at_633_nm": {"ε1": 5.3, "ε2": 7.8}, "interband_ε2": {"0.5 eV": 14, "0.75 eV": 17, "1 eV": 14, "1.25 eV": 7.8, "1.5 eV": 6.5, "2 eV": 7.9, "3 eV": 9.5, "5 eV": 6.7}, "colour_CIELAB": {"L*": 64, "a*": 2, "b*": -2, "C*": 3}, "sunlight_absorbed_by_an_opaque_piece_percent": 58, "daylight_through_a_10_nm_film_percent": 45, "width_of_hyperbolic_range_eV": 0.0, "absorption_of_a_small_sphere_in_water_um2_per_um3": {"400 to 700 nm": 17, "700 to 1350 nm": 12}, "mean_interband_ε2_from_800_to_2500_nm": 12}, "ground_state": {"method": "r²SCAN", "program": "dft", "energy_above_hull_meV_per_atom": 50, "magnetic_order": "none"}, "notes_on_the_results": {"notes": ["The free electrons' plasma energy is 3.83 eV (4.1 across c and 3.2 along c). The plasmon is given for light polarised across c, where the crystal conducts best. That polarisation's ε₁ first rises through zero at 1.61 eV, but with an ε₂ of 7.6 that is too damped to count as a plasmon. The lowest zero that is sharp, or has little loss, is the plasmon at 11.14 eV. By axis, the lowest plasmons are: none under 8 eV (a zero at 1.61 eV is too damped) across c and 6.88 eV (a zero at 1.09 eV is too damped) along c.", "Up to 8 eV, the mean ε₂ of the transitions between bands has local peaks of 17 at 0.8 eV, 9.8 at 2.9 eV and 8.5 at 4.4 eV. For light polarised across c, the ε₂ of the transitions between bands is already over 1 at 0.3 eV, the lowest energy that is looked at, so no onset is given. A clear window, in which it stays under 1 just above the plasmon, is looked for only where the plasmon lies under 5 eV.", "At 633 nm, depending on the polarisation, it reflects 30% across c and 37% along c, a contrast of 7 points.", "The absorption of a small sphere of it in water has no strong, clear peak between 0.5 and 5 eV, but rises to 44 μm² per μm³ by 5 eV. The sphere's plasmon needs ε₁ near −3.5 and a small ε₂.", "From 6.17 eV to 6.87 eV, ε₁ is negative for one polarisation and positive for another, and that is the widest of several such stretches. But to count as hyperbolic it has to be larger in size than ε₂ in both, and no such range is 0.05 eV wide. Within that stretch it comes nearest at 6.28 eV, where ε is 1.6 + 6.6i across c and −1.9 + 7.8i along c.", "The remaining notes are on the crystal's structure and ground state.", "The crystal's relaxation moved far from the starting structure."]}, "run_times": {"this_property": ["r²SCAN single point with independent-particle optics (8 atoms, 486 k-points, 122 bands, k·p interpolation between the k-points): 84 s on 4 vCPUs (AMD EPYC)."]}}